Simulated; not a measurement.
{"formula": "CuAu4Zn5", "space_group": "P4/mmm", "property": "electric field gradients and quadrupole couplings", "method": {"name": "r²SCAN", "program": "dft", "known_error": "In our tests on 74 crystals, 83 quadrupole couplings of various elements lay typically 10% from the measured ones, and within 25% four times in five, though small ones can be far off."}, "notes": ["Spin–orbit coupling is left out, which can move the gradients at and beside Au. In our tests it moved some heavy elements' by next to nothing, and Bi's in Bi₂Se₃ by over half."], "caution": "Some of these results are doubtful; see the notes after them.", "values": {"sites": null}, "structure": {"cell": {"a": 3.138, "c": 15.232}, "sites": [["Cu", "1a", 0, 0, 0], ["Au", "2g", 0, 0, 0.1881], ["Au", "2g", 0, 0, 0.3961], ["Zn", "1d", 0.5, 0.5, 0.5], ["Zn", "2h", 0.5, 0.5, 0.0861], ["Zn", "2h", 0.5, 0.5, 0.2927]], "relaxed_in": "r²SCAN", "starting_structure": "a calculated one from the Alexandria database"}, "ground_state": {"method": "r²SCAN", "program": "dft", "energy_above_hull_meV_per_atom": 15, "magnetic_order": "none"}, "notes_on_the_results": {"notes": ["The gradients are for atoms at rest. Vzz is the tensor's principal value of largest size, in 10²¹ V/m², and η its asymmetry. C_Q is the size of eQVzz/h, for ¹⁹⁷Au, which has spin 3/2 and Q = +547 mb (Stone, IAEA, INDC(NDS)-0833, 2021). A site's number counts its element's sites in the structure's order. None is given as a value, since a gradient at Au didn't settle.", "At Au1, Vzz = −3.97 along c (towards a neighbouring Cu) and η = 0, so ¹⁹⁷Au has C_Q = 52.6 MHz and its NQR line at 26.3 MHz. A coarser mesh of k-points changes it by 9%.", "The gradient at Au2 didn't settle, since its Vzz of about +0.53 changes by 0.28 on a coarser mesh of k-points.", "By Löwdin's projections, Au1's d orbitals hold 9.79 electrons, and dxy + dx²−y² − (dxz + dyz)/2 − dz² is +0.01, with z along the axis of Vzz. These counts move charge from anions to cations, so they compare only between sites with like neighbours, and to about 0.03 electron. A positive imbalance makes Vzz more positive, but uneven p orbitals, which aren't counted, often outweigh it.", "Vzz at other sites: Cu −1.56, Zn1 −0.09, Zn2 −0.92, Zn3 +0.05. Vzz at Zn1 is unsure, since it changes much with the k-points.", "At another element's site that isn't called unsure, a coarser mesh of k-points may change the gradient by up to a quarter, or by 0.04 × 10²¹ V/m² where it is small."]}, "run_times": {"this_property": ["r²SCAN single point with electric field gradients (10 atoms, 2,646 k-points, 800 eV cutoff): 53 s on 16 vCPUs (AMD EPYC).", "r²SCAN single point with electric field gradients (10 atoms, 1,176 k-points, 800 eV cutoff): 89 s on 4 vCPUs (AMD EPYC).", "r²SCAN single point (10 atoms, 576 k-points): 31 s on 4 vCPUs (AMD EPYC).", "Together these used 22 vCPU-minutes."]}}